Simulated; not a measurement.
{"formula": "RbI", "space_group": "Fm-3m", "property": "infrared spectrum", "method": {"name": "r²SCAN+rVV10, from the harmonic vibrations at Γ and the Born charges, with the response to a field in r²SCAN", "program": "dft", "known_error": "In our tests of r²SCAN on 200 measured infrared and Raman lines of 41 crystals, half of the frequencies were within 1.6% and nine in ten within 7%, soft ones worst, but no intensity was compared with a measurement."}, "notes": ["By symmetry, the optical modes are T1u, seen in infrared spectra alone.", "The lines are at their harmonic, transverse frequencies. Stability away from Γ wasn't calculated. Intensities are areas, averaged over directions and for a mole of the formula as it's written. A relative one has the largest as 100. Only the main shares of the kinetic energy are given.", "The values leave out spin–orbit coupling.", "The remaining notes are on the crystal's structure and ground state.", "The gap of a halide in r²SCAN+rVV10 is typically 25 to 35% too narrow, by our tests.", "With spin–orbit coupling a gap in r²SCAN+rVV10 is usually too narrow, so it needn't be nearer the real one than the gap without."], "structure": {"cell": {"a": 7.302}, "sites": [["Rb", "4a", 0, 0, 0], ["I", "4b", 0.5, 0.5, 0.5]], "relaxed_in": "r²SCAN+rVV10", "starting_structure": "a measured one from the Crystallography Open Database"}, "values": {"infrared_active_lines": 1, "strongest_line_cm-1": 82, "its_intensity_km_per_mol": 72.8, "total_intensity_km_per_mol": 72.8, "highest_polar_longitudinal_frequency_cm-1": 107, "lines": [{"frequency_cm-1": 82, "symmetry": "T1u", "relative_intensity": 100, "raman_active": false, "kinetic_energy": "Rb 60%, I 40%"}]}, "measured": ["The measured highest infrared-active phonon that isn't an LO mode is 76 cm⁻¹, by far-infrared transmission, on a film (Fuller, thesis, 1965).", "A measured frequency includes anharmonicity, which a harmonic one leaves out, and a mode that the measurement doesn't see can lie higher.", "Measured: zone-centre LO phonon 103 cm⁻¹ (infrared reflectivity oscillator fit).", "Measured: zone-centre LO phonon 101 cm⁻¹.", "Measured: zone-centre LO phonon 106 cm⁻¹ (at 77 or 295 K)."], "ground_state": {"method": "r²SCAN+rVV10", "program": "dft", "energy_above_hull_meV_per_atom": 0, "magnetic_order": "none"}, "notes_on_the_results": {"notes": ["The Born charges, as means over directions and each element's atoms, are 1.13 for Rb and −1.13 for I. A flat surface's strongest phonon polariton, at which the permittivity is −1, lies at 101 cm⁻¹."]}, "run_times": {"this_property": ["r²SCAN+rVV10 finite-difference Γ-point phonons with their ground state (2 atoms, 5×5×5 k-mesh): 10 s on 4 vCPUs (AMD EPYC).", "r²SCAN DFPT permittivity and Born charges with their ground state (2 atoms, 5×5×5 k-mesh, further k-points of its own for the field's response): 7 s on 4 vCPUs (AMD EPYC).", "Together these used 68 vCPU-seconds."]}}